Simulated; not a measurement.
{"formula": "Cs4LiMn3Br12", "space_group": "Im-3m", "property": "Bader charges", "method": {"name": "r²SCAN+U+rVV10 (U = 1.7 eV on Mn), with Bader's analysis of the density", "program": "our DFT code", "known_error": "In our tests on over 100 crystals, our DFT code's and VASP's mean charges of an element differed by 0.01 e in the median, and by about 0.3 e at most, in perchlorates, where our DFT code's match a calculation with all the electrons."}, "notes": ["A Bader charge is not an oxidation state: in a salt it's usually smaller, and in an alloy it also counts how the atoms share the space.", "Our own script averages the atoms' charges, and gives any maximum of the density on a bond between two like atoms of a non-metal or metalloid to those atoms.", "Electrons between the atoms, as in an electride, count as an atom's unless the density has a maximum there.", "The remaining notes are on the crystal's structure and ground state.", "r²SCAN+U+rVV10 can choose the wrong magnetic order, or give one to a crystal that really has none."], "caution": "The crystal's structure or ground state is in some doubt; see the notes after the results.", "structure": {"cell": {"a": 10.687}, "sites": [["Cs", "8c", 0.25, 0.25, 0.25], ["Li", "2a", 0, 0, 0], ["Mn", "6b", 0, 0.5, 0.5], ["Br", "12d", 0.25, 0, 0.5], ["Br", "12e", 0.258, 0, 0]], "relaxed_in": "r²SCAN+U+rVV10 (U = 1.7 eV on Mn)", "starting_structure": "a calculated one from the Alexandria database"}, "values": {"mean_charges_e": {"Cs": 0.85, "Li": 0.92, "Mn": 1.39, "Br": -0.71}, "mean_basin_volumes_Å3": {"Cs": 36.3, "Li": 4.1, "Mn": 11.7, "Br": 35.5}}, "ground_state": {"method": "r²SCAN+U+rVV10", "program": "our DFT code", "energy_above_hull_meV_per_atom": 19, "magnetic_order": "ferromagnetic"}, "notes_on_the_results": {"notes": ["The remaining notes are on the crystal's structure and ground state.", "The ground state's Fermi level lies about 0.3 eV below a gap of about 2.9 eV, with 1 hole between them for every 20 atoms. A functional without exact exchange, or a high symmetry, can spread out a carrier that the real crystal traps.", "The crystal comes out as a metal with its U, which suits insulators: a U favours moments, and an order of charges or orbitals that would open a gap can be missed."]}, "run_times": {"this_property": ["Our DFT code, r²SCAN+U+rVV10 single point with Bader charges (20 atoms, 256 k-points, spin-polarised): 53 s on 16 vCPUs (Intel Xeon)."]}}